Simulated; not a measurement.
{"what": "Modifying a surface, as before an etch: added H, on bare β-Si₃N₄(10-10)", "coverage": "8 H atoms in the cell, which is 6.0 per nm², or 4/3 for each (1×1) cell of the unreconstructed face", "series": "The coverage changes, through 2, 4, 6, 8, 12 and 18 in the cell.", "method": "Plane-wave PAW DFT in our DFT code, with a smooth cutoff centred on 570 eV, a Γ-centred 2×2 mesh, a dipole correction, and Gaussian smearing of 0.02 eV, extrapolated to zero. Slabs and gases were relaxed in r²SCAN+rVV10. RPBE, rev-vdW-DF2 and HSE06 are single points on the r²SCAN+rVV10 structures and lattice, and of those only rev-vdW-DF2 has dispersion. The cell keeps the untreated lattice, so a modified layer can be strained. Energies have no zero-point, thermal or spin–orbit terms, and none is a barrier. Each slab's energy had a search for lower electronic states, spin-polarised ones included (a lighter one in HSE06). Each gas is the lowest of a few shapes, in each functional's own lowest spin, which needn't be the measured ground state.", "starting_surface": "H₁₂N₄₈Si₃₆, over 132.4 Å². The slab was cut from the bulk crystal, with six planes of Si. Its lowest layers are held at the bulk's places, and their cut bonds are capped with H. Its top was annealed with the learned potential PET-MAD-S 1.6, and r²SCAN+rVV10 then chose among several forms. This is the cleaved face, on which half of the threefold Si atoms have sunk towards a fourth N. It has states in the gap.", "search": "Basin hopping with short anneals, on the learned potentials PET-MAD-XS and PET-MAD-S (1.6), which have no spin, tried 7,106 structures, with the added atoms on the surface, in its bonds and beneath it. From the lowest, 200 more were tried on another learned potential. The lowest structures at a lower coverage (repeated at other sites) were also tried here, first on a learned potential. The surface's own atoms could move, but none was added or lost. A structure didn't count if a molecule had come off (but for a hydride that hydrogen bonds hold), if two like added atoms had bonded, if one lay among the held atoms, or if it stood over 6 Å above the starting top. DFT calculated 20 of them and relaxed 14, with PET-MAD-S choosing the optimiser's steps. The lowest in this cell needn't be the real surface's form, nor one that it can reach.", "known_errors": "This surface's values haven't been checked against measurements. On elemental metals, r²SCAN+rVV10 overbound 14 measured adatoms by a mean 12% of their bonds (0.41 eV), and RPBE erred by 5%. Against nine measured enthalpies of reactions among main-group gases, the bare electronic energies were off by a mean 2% (0.16 eV) in r²SCAN+rVV10, 8% in RPBE, 5% in rev-vdW-DF2 and 2% in HSE06. Against four of tungsten's fluorides, which also lack spin–orbit coupling, r²SCAN+rVV10 overbound by a mean 7% (0.9 eV). Removal energies haven't been checked against measurements, and aren't etch rates. They can jump by several eV between coverages, with how well the hole heals. Of about 1,600 whose remaining atoms another calculation also reached, a fifth were over 10% lower with the rest in its lowest known form. RPBE's removal energies can be far below the others'. In one test each on Si, TiN and HfO₂, relaxing the slabs in RPBE at its own volume raised them by 1, 5 and 19% (up to 0.65 eV), which closed under a fifth of that difference. A second search, twice as hard and from another seed, ended over 0.05 eV a cell above or below the first in 3 of 78 plain overlayers, and in 33 of 76 rebuilt layers. Those 33 differed by a median 3% of the mean reaction energy (0.04 eV), and four by over 10%. On the same structures and one k-point, VASP differed from our DFT code by a mean 0.7% in both 173 reaction energies (0.01 eV) and 100 removal energies (0.03 eV). Lower structures can still have been missed. A rebuilt layer's shift of levels depends on the structure that its search ended in, which all the methods share. In 76 such layers a second search moved it by a mean 22% (0.24 eV) in r²SCAN+rVV10, and by up to 2 eV, with a change of sign. It moved 78 plain overlayers' shifts by a mean 4%, and seven of those by 0.05 to 0.5 eV.", "lowest_structure_in_r²SCAN+rVV10": "Back bonds broken in the cell: 3. Added atoms that lie beneath a neighbour, other than H on N, O or a halogen: 0.", "reaction_energies_eV (negative is downhill)": [{"reaction": "1/2 H₂(g) → H(surface)", "mean_from_the_starting_surface": {"r²SCAN+rVV10": -1.64, "RPBE": -1.46, "rev-vdW-DF2": -1.53, "HSE06": -1.67}, "methods_on_its_sign": "they agree", "mean_from_6_to_8_in_the_cell": {"r²SCAN+rVV10": -1.48, "RPBE": -1.31, "rev-vdW-DF2": -1.38, "HSE06": -1.5}}, {"reaction": "H(g) → H(surface)", "mean_from_the_starting_surface": {"r²SCAN+rVV10": -3.97, "RPBE": -3.74, "rev-vdW-DF2": -3.96, "HSE06": -3.93}, "methods_on_its_sign": "they agree"}], "taking_off_an_atom": {"about": "The energy to take one atom of the surface into the gas, alone or with ligands from within 5 Å. PET-MAD-S ranked up to 12 unlike atoms that have enough within that reach, mostly with only their own and the nearest others, and DFT relaxed what the easiest of those left behind. That had no further search, so each value is an upper bound on its reaction's energy in this cell. A lone atom was taken from a modified site. Bonds and moves are net changes, since a like atom can drop into the hole. Only these products were tried.", "from_this_surface": [{"leaves_as": "NH₃(g)", "its_unpaired_electrons_in_r²SCAN+rVV10": 0, "energy_eV": {"r²SCAN+rVV10": 5.16, "RPBE": 3.86, "rev-vdW-DF2": 4.61, "HSE06": 4.91}, "methods_on_the_sign": "they agree", "bonds_cut": {"Si–N": 2, "Si–H": 1, "N–H": 2}, "its_ligands": "It had none of its 3 ligands, and took 3 from other atoms.", "atoms_tried": 9, "largest_move_of_the_rest_Å": 0.7}]}, "the_modified_layer": {"about": "All in r²SCAN+rVV10, as means over each group. For the surface's own atoms, two numbers are the values before and after the modification. Bonds are judged by distance. A back bond joins two of the starting surface's atoms, other than H and terminal groups, and counts as broken once it's 25% longer or another atom has gone into it. ICOHP (more negative for a stronger covalent bond, and not a bond energy) and the bond order ICOBI come from our DFT code's own, still provisional projection, and compare only between bonds of the same elements. Bader's charges are left out where their basins are in doubt. Löwdin's depend on the projection, and show only trends.", "added_atoms": [{"atoms": "4 H, bonded to 1 Si", "height_over_those_Å": 1.48, "Bader_charge_e": -0.71, "Löwdin_charge_e": -0.13, "H–Si": {"length_Å": 1.48, "ICOHP_eV": -6.26, "ICOBI": 0.84}}, {"atoms": "4 H, bonded to 1 N", "height_over_those_Å": 0.78, "Bader_charge_e": 0.43, "Löwdin_charge_e": 0.34, "H–N": {"length_Å": 1.018, "ICOHP_eV": -8.59, "ICOBI": 0.82}}], "lowest_and_highest_added_atom_over_the_starting_top_Å": [0.57, 1.93], "mean_distance_to_the_nearest_like_added_atom_Å": {"H": 3.48}, "the_surface's_atoms": [{"atoms": "4 N, bonded to 1 H of the added atoms", "rise_Å": -0.06, "Bader_charge_e": [-2.28, -2.03], "change_of_Löwdin_charge_e": 0.03, "back_bonds_an_atom": {"before": 2.0, "kept": 2.0}, "kept_back_bonds": {"to": "Si", "length_Å": [1.614, 1.701], "ICOHP_eV": [-10.63, -8.51], "ICOBI": [1.145, 0.825]}}, {"atoms": "4 Si, bonded to 1 H of the added atoms", "rise_Å": 0.76, "Bader_charge_e": [3.12, 3.13], "change_of_Löwdin_charge_e": -0.18, "back_bonds_an_atom": {"before": 3.5, "kept": 3.0, "broken": 0.5}, "kept_back_bonds": {"to": "N", "length_Å": [1.666, 1.731], "ICOHP_eV": [-9.26, -7.87], "ICOBI": [0.964, 0.803]}}], "broken_back_bonds_in_the_cell": 3}, "levels_eV": {"about": "The edges are the highest filled and lowest empty levels on the mesh, from the vacuum over the top face. The whole slab's are often states of its untreated back, so the upper half's take only levels with a third or more of their weight above about the starting slab's middle, and can jump by 1 eV or more as a level crosses that share. They are a thin slab's, which may be surface states, and aren't the bulk's ionisation energy or electron affinity.", "edges": {"r²SCAN+rVV10": {"before": {"whole_slab": [-5.14, -3.24], "upper_half": [-5.14, -3.24]}, "after": {"whole_slab": [-5.28, -1.88], "upper_half": [-5.28, -1.88]}}, "HSE06": {"before": {"whole_slab": [-5.7, -2.94], "upper_half": [-5.7, -2.94]}, "after": {"whole_slab": [-5.86, -1.53], "upper_half": [-5.86, -1.53]}}}, "rise_of_the_vacuum_level_over_the_held_atoms'_potential": {"r²SCAN+rVV10": -1.07, "RPBE": -0.99, "rev-vdW-DF2": -1.05, "HSE06": -1.11}}, "other_structures": {"others_that_r²SCAN+rVV10_relaxed_to_within_0.01_to_0.2_eV_a_cell": 3}, "structure": {"about": "Relaxed in r²SCAN+rVV10, in Cartesian Å, and without its 36 deepest atoms.", "cell": [[11.558, 0.0, 0.0], [-1.572, 11.451, 0.0], [0.0, 0.0, 26.0]], "added": ["H 1.27 9.09 10.30", "H 7.84 3.36 10.30", "H 5.59 5.34 10.30", "H -0.98 11.06 10.30", "H 8.89 7.21 9.25", "H 3.90 1.48 9.25", "H 5.37 10.33 8.95", "H 0.37 4.60 8.95"], "others": ["Si 1.30 9.21 8.83", "Si 7.86 3.48 8.83", "Si 5.67 5.37 8.83", "Si -0.90 11.10 8.83", "N 6.91 9.06 8.39", "N 1.92 3.34 8.39", "N 0.75 10.77 8.36", "N 7.31 5.05 8.36", "N -0.20 5.21 8.35", "N 4.79 10.94 8.35", "N 2.93 8.87 8.30", "N 9.49 3.14 8.29", "N 9.16 7.13 8.28", "N 4.17 1.40 8.28", "N 5.13 6.93 8.28", "N 0.13 1.20 8.28", "Si 10.10 1.60 8.17", "Si 3.53 7.33 8.16", "N 4.63 4.19 8.15", "N 9.62 9.92 8.15", "N 6.82 2.30 8.13", "N 0.26 8.03 8.13", "N 9.00 0.37 8.12", "N 2.43 6.10 8.12", "Si 7.94 10.15 7.71", "Si 2.94 4.42 7.71", "Si 0.76 6.44 7.68", "Si 7.33 0.71 7.68", "Si 5.18 2.63 7.67", "Si 10.17 8.36 7.67", "Si 6.13 8.07 7.35", "Si 1.14 2.34 7.35", "Si 3.23 0.37 7.31", "Si 8.22 6.10 7.31", "Si 3.88 9.97 7.30", "Si 10.44 4.24 7.30", "N 4.87 8.86 6.37", "N -0.12 3.14 6.37", "N 2.75 10.86 6.36", "N 9.31 5.13 6.36", "N 2.12 1.28 6.35", "N 7.11 7.01 6.35", "N 7.25 0.60 5.95", "N 0.68 6.32 5.95", "N 7.88 10.15 5.94", "N 2.89 4.43 5.94", "N 5.07 2.50 5.94", "N 10.06 8.23 5.94", "Si 6.14 1.52 5.00", "Si 6.75 11.06 5.00", "Si 3.95 3.42 5.00", "Si 8.94 9.15 5.00", "Si -0.43 7.24 5.00", "Si 1.76 5.33 5.00", "Si 2.61 10.73 4.63", "Si 4.80 8.82 4.63", "Si 2.00 1.19 4.63", "Si 6.99 6.91 4.63", "Si 9.18 5.00 4.63", "Si -0.19 3.10 4.63"]}, "second_search": {"method": "A random sample of series was searched again, twice as hard and from another seed, with the same DFT. The rest of this record is the first search's.", "lowest_structure_in_r²SCAN+rVV10": "Back bonds broken in the cell: 3. Added atoms that lie beneath a neighbour, other than H on N, O or a halogen: 0.", "mean_energy_of 1/2 H₂(g) → H(surface), eV": {"r²SCAN+rVV10": -1.64, "RPBE": -1.46, "rev-vdW-DF2": -1.53}, "rise_of_the_vacuum_level_eV": {"r²SCAN+rVV10": -1.07, "RPBE": -0.99, "rev-vdW-DF2": -1.05}}, "second_code": {"method": "r²SCAN+rVV10 single points on the same structures, in our DFT code and in VASP (600 eV), in eV. Both use one k-point, so they compare the codes and aren't converged values.", "1/2 H₂(g) → H(surface)": {"our DFT code": -1.64, "VASP": -1.66}, "taking off NH₃(g)": {"our DFT code": 5.14, "VASP": 5.19}}, "run_times": ["r²SCAN+rVV10 relaxation of the starting surface in our DFT code, with other functionals' single points (96 atoms): 328 s on 16 vCPUs (AMD EPYC).", "r²SCAN+rVV10 relaxations of a gas in our DFT code, with other functionals' single points, 3 runs (1 to 4 atoms): 29 to 164 s each on 8 vCPUs (AMD EPYC).", "relaxations with the treatment undone, on the learned potential PET-MAD-S (1.6): 56 s on 16 vCPUs (AMD EPYC).", "HSE06 single points in our DFT code, from r²SCAN+rVV10's states (96 atoms): 635 s on 32 vCPUs (Intel Xeon).", "basin hopping on the learned potentials PET-MAD-XS and PET-MAD-S (1.6), 4 runs (104 atoms): 2,037 to 3,513 s each on 16 vCPUs (AMD EPYC, Intel Xeon).", "relaxations with a learned potential, and not DFT, 3 runs (104 atoms): 2 to 27 s each on one shared H100.", "r²SCAN+rVV10 relaxations of a coverage's candidates in our DFT code, with other functionals' single points, 2 runs (104 atoms): 2,232 to 2,669 s each on 16 vCPUs (Intel Xeon).", "r²SCAN+rVV10 relaxations of the surfaces that products leave behind, in our DFT code, with other functionals' single points (100 atoms): 594 s on 16 vCPUs (AMD EPYC).", "HSE06 single points in our DFT code, from r²SCAN+rVV10's states (104 atoms): 39 s on one H100.", "single point with r²SCAN+rVV10 in our DFT code, 3 runs (96 to 104 atoms): 49 to 108 s each on 16 vCPUs (AMD EPYC, Intel Xeon)."]}